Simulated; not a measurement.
{"formula": "Na2VO2(PO4)", "space_group": "P2_1/c", "property": "Bader charges", "method": {"name": "r²SCAN, with Bader's analysis of the density", "program": "our DFT code", "known_error": "In our tests on over 100 crystals, our DFT code's and VASP's mean charges of an element differed by 0.01 e in the median, and by about 0.3 e at most, in perchlorates, where our DFT code's match a calculation with all the electrons."}, "notes": ["Sites are numbered by element in the order of the structure's list, and are given only where an element's atoms differ by 0.05 e or more.", "A Bader charge is not an oxidation state: in a salt it's usually smaller, and in an alloy it also counts how the atoms share the space.", "Our own script averages the atoms' charges, and gives any maximum of the density on a bond between two like atoms of a non-metal or metalloid to those atoms.", "The remaining notes are on the crystal's structure and ground state.", "In a chromate or an alkali metal's vanadate, the gap in r²SCAN can be too wide, as four were by 15 to 23% in our tests."], "structure": {"cell": {"a": 6.15, "b": 12.471, "c": 8.052, "beta": 119.2}, "sites": [["Na", "4e", 0.1032, 0.1429, 0.4214], ["Na", "4e", 0.258, 0.0762, 0.0683], ["V", "4e", 0.4131, 0.7176, 0.6227], ["P", "4e", 0.2159, 0.6116, 0.8051], ["O", "4e", 0.0793, 0.5067, 0.7443], ["O", "4e", 0.0983, 0.6961, 0.6429], ["O", "4e", 0.2291, 0.6543, 0.9899], ["O", "4e", 0.3129, 0.2259, 0.2619], ["O", "4e", 0.4062, 0.6448, 0.453], ["O", "4e", 0.4815, 0.608, 0.8231]], "relaxed_in": "r²SCAN", "starting_structure": "a measured one from the Crystallography Open Database"}, "values": {"mean_charges_e": {"Na": 0.91, "V": 2.26, "P": 3.86, "O": -1.32}, "charges_of_unlike_sites_e": {"O1": -1.58, "O2": -1.5, "O3": -1.48, "O4": -0.96, "O5": -0.94, "O6": -1.48}, "mean_basin_volumes_Å3": {"Na": 9.1, "V": 7.1, "P": 2.9, "O": 17.4}}, "ground_state": {"method": "r²SCAN", "program": "our DFT code", "energy_above_hull_meV_per_atom": 0, "magnetic_order": "none"}, "run_times": {"this_property": ["Our DFT code, r²SCAN single point with Bader charges (40 atoms, 90 k-points): 30 s on 16 vCPUs (AMD EPYC)."]}}